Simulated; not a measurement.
{"series": "Core levels of the products of the adsorption of the hydrides of Si, P, S and Cl on amorphous InGaZnO₄ with 6.9 OH per nm²", "what_changes": "the element", "about": "These values are gathered from the members' own records, and the series may have further members that aren't given here. A pair of members is compared in the methods that have both. The methods disagree on it if two put it in opposite orders, each by more than any stated margin, and it's otherwise too close to tell if one is within that margin. Signs are counted likewise. A percentage is null where the mean size is within the margin. Agreement between methods doesn't show that they're right.", "quantities": [{"quantity": "shift of the named atom's line from the free molecule's, in eV", "methods_and_checks": ["Plane-wave PAW DFT in VASP 6.6.1, as the difference of total energies with and without a core hole, corrected on a surface for the hole's periodic images. Each functional takes the same structure, which r²SCAN+rVV10 in our DFT code relaxed, mostly from a learned potential's proposal. Each element's binding energies are tied to one measured line, so the functionals' agreement on their size shows little, and it's their changes between members that test them. The runs have a frozen core, and on our test molecules r²SCAN's 2p shifts of Al, Si, P and S were on average 6 to 7% larger than all-electron PySCF's, by up to 0.6 eV, and some metals' were off by as large a share or more. A small shift whose initial- and final-state parts nearly cancel can be off by a larger one. A member with unlike atoms of an element gives the sort that its note names. Unless the quantity names an element, that atom can be of another element from one member to the next, as the one that binds comes first. Outside metals each face has its own zero, its vacuum level, so a change of binding energy between faces includes that of their potentials, and spectra wouldn't show it as it stands. Members can differ in their site and coverage, and their own records have the known errors."], "members": [{"member": "H2S", "note": "2p3/2 of S in SH, bonded to H, and to Zn of the surface; counted from free H2S's S bonded to 2 H; its sort is unchecked against measurements", "r²SCAN": -3.64, "HSE06": -3.62, "PBEsol": -3.61}, {"member": "HCl", "note": "2p3/2 of Cl, bonded to In of the surface; counted from free HCl's Cl bonded to H; its sort is unchecked against measurements", "r²SCAN": -3.93, "HSE06": -3.89, "PBEsol": -3.92}], "agreement": {"margin": 0.1, "all methods": {"on_each_member's_sign": {"agree": 2, "disagree": 0}, "on_each_pair's_order": {"agree": 1, "disagree": 0}}, "HSE06 against r²SCAN": {"on_each_member's_sign": {"agree": 2, "disagree": 0}, "on_each_pair's_order": {"agree": 1, "disagree": 0}, "mean_difference": 0.03, "mean_absolute_difference_as_percent_of_the_mean_size": 0.8, "mean_absolute_difference_in_changes_between_members_as_percent_of_their_mean_size": 6.9}, "PBEsol against r²SCAN": {"on_each_member's_sign": {"agree": 2, "disagree": 0}, "on_each_pair's_order": {"agree": 1, "disagree": 0}, "mean_difference": 0.02, "mean_absolute_difference_as_percent_of_the_mean_size": 0.5, "mean_absolute_difference_in_changes_between_members_as_percent_of_their_mean_size": 6.9}}}, {"quantity": "shift from the substrate's own line, of a surface atom that the species has changed, in eV", "methods_and_checks": ["Plane-wave PAW DFT in VASP 6.6.1, as the difference of total energies with and without a core hole, corrected on a surface for the hole's periodic images. Each functional takes the same structure, which r²SCAN+rVV10 in our DFT code relaxed, mostly from a learned potential's proposal. Each element's binding energies are tied to one measured line, so the functionals' agreement on their size shows little, and it's their changes between members that test them. The runs have a frozen core, and on our test molecules r²SCAN's 2p shifts of Al, Si, P and S were on average 6 to 7% larger than all-electron PySCF's, by up to 0.6 eV, and some metals' were off by as large a share or more. A small shift whose initial- and final-state parts nearly cancel can be off by a larger one. A member with unlike atoms of an element gives the sort that its note names. Unless the quantity names an element, that atom can be of another element from one member to the next, as the one that binds comes first. Outside metals each face has its own zero, its vacuum level, so a change of binding energy between faces includes that of their potentials, and spectra wouldn't show it as it stands. Members can differ in their site and coverage, and their own records have the known errors."], "members": [{"member": "H2S", "note": "2p3/2 of surface Zn bonded to 3 O, and to S of the species; its sort is unchecked against measurements", "r²SCAN": 0.07, "HSE06": 0.05, "PBEsol": 0.09}, {"member": "HCl", "note": "3d5/2 of surface In bonded to 4 O, and to Cl of the species; its sort is unchecked against measurements", "r²SCAN": 0.66, "HSE06": 0.68, "PBEsol": 0.67}], "agreement": {"margin": 0.1, "all methods": {"on_each_member's_sign": {"agree": 1, "disagree": 0, "too_close_to_tell": 1}, "on_each_pair's_order": {"agree": 1, "disagree": 0}}, "HSE06 against r²SCAN": {"on_each_member's_sign": {"agree": 1, "disagree": 0, "too_close_to_tell": 1}, "on_each_pair's_order": {"agree": 1, "disagree": 0}, "mean_difference": 0.0, "mean_absolute_difference_as_percent_of_the_mean_size": 5.5, "mean_absolute_difference_in_changes_between_members_as_percent_of_their_mean_size": 6.8}, "PBEsol against r²SCAN": {"on_each_member's_sign": {"agree": 1, "disagree": 0, "too_close_to_tell": 1}, "on_each_pair's_order": {"agree": 1, "disagree": 0}, "mean_difference": 0.015, "mean_absolute_difference_as_percent_of_the_mean_size": 4.1, "mean_absolute_difference_in_changes_between_members_as_percent_of_their_mean_size": 1.7}}}]}